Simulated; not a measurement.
{"formula": "ZnInPS", "space_group": "R3m", "property": "point defect", "of": {"defect": "S vacancy"}, "method": {"name": "HSE06 supercell at one k-point, with the atoms held where r²SCAN left them after a search in PBEsol, and corrected for its size", "program": "VASP 6.6.1, with our DFT code for the band gap and the permittivities, and pydefect 0.10.1 for the correction", "known_error": "Seven anion vacancies' levels were 0.5 eV from measured ones on average."}, "notes": ["Charges from +2 to −2 were calculated, in a supercell of 48 atoms whose images lie 10.6 Å apart. There, at one mean-value k-point, away from Γ, VASP relaxed 13 defect structures with PBEsol, and then, with r²SCAN, the best at each charge that the defect held. A relaxation stops, often at its first step in the second functional, once it is predicted to gain under 4 meV more in the first or 8 meV in the second, and that gain is counted. One that runs out of steps may have up to 50 meV left. The size correction (after Kumagai and Oba) uses a static permittivity of 10.3 to 11.5 by axis.", "The remaining notes are on the crystal's structure and ground state.", "The gap in r²SCAN is typically 20 to 30% too narrow, by our tests."], "caution": "Some of these results are doubtful; see the notes after them.", "structure": {"cell": {"a": 4.033, "c": 19.538}, "sites": [["Zn", "3a", 0, 0, 0], ["In", "3a", 0, 0, 0.4977], ["P", "3a", 0, 0, 0.1196], ["S", "3a", 0, 0, 0.6279]], "relaxed_in": "r²SCAN", "starting_structure": "a calculated one from the Alexandria database"}, "values": {"host_band_gap_eV": 1.69, "stable_charges": [2, 0], "further_charges_may_be_stable": true, "transition_levels": [{"charges": "+2/0", "above_valence_band_eV": 0.71, "below_conduction_band_eV": 0.99}]}, "ground_state": {"method": "r²SCAN", "program": "our DFT code", "energy_above_hull_meV_per_atom": 67, "magnetic_order": "none"}, "notes_on_the_results": {"notes": ["VASP then ran HSE06 on five of the defect's structures and on the perfect cell, with the atoms held. Those are the states that were stable in r²SCAN or might become so, and the hybrid hasn't tested any other charge. The valence-band top is the perfect cell's highest level, moved by r²SCAN's step from its k-point to the true top, and the gap of 1.7 eV is HSE06's by our DFT code.", "As the Fermi level rises through the gap, the defect's charge goes from +2 to 0. (+2/0) lies 0.71 eV above the valence-band top and 0.99 eV below the conduction-band bottom. It takes more than one electron at once (negative U), and there the charge +1 lies 0.18 eV higher. No negative state was found to be stable in the gap (though the crossing (0/−1) lies only 0.19 eV inside the conduction band).", "Counting from the valence-band top, the study from r²SCAN's energies, in the same gap, has (+2/0) at 0.61 eV.", "At a charge of +2, its 3 nearest Zn (at first 2.45 Å away) move about 0.65 Å outwards, and its nearest In (at first 2.54 Å away) moves about 0.45 Å outwards. At a charge of 0, its 3 nearest Zn (at first 2.45 Å away) move by up to 0.6 Å outwards and 0.2 Å inwards, and its nearest In (at first 2.54 Å away) moves about 0.8 Å inwards.", "The study in r²SCAN has these doubts, which the hybrid hasn't tested. With the Fermi level at the conduction-band bottom, P on S's site and a distant vacancy of P together cost 0.8 eV less, so there this vacancy may turn into such a pair."]}, "run_times": {"this_property": ["Our DFT code, r²SCAN single point (4 atoms, 108 k-points): 3 s on 4 vCPUs (AMD EPYC).", "Our DFT code, HSE06 single point (4 atoms, 196 k-points): 11 s on 16 vCPUs (AMD EPYC).", "Our DFT code, r²SCAN single point with band energies (4 atoms, 196 k-points, bands at 4 k-points): 3 s on 4 vCPUs (AMD EPYC).", "Our DFT code, r²SCAN DFPT Γ-point phonons, permittivity and Born charges with their ground state (4 atoms, 256 k-points, 864-point k-mesh for the density and further k-points of its own for the field's response): 21 s on 16 vCPUs (AMD EPYC).", "pydefect, finite-size charge corrections, 18 runs: 2 to 4 s each on 4 vCPUs (AMD EPYC), summing to 49 s.", "Its runs, timed or not, include those on the perfect crystal, and the semilocal search for the defect's structures."]}}